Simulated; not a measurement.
{"film": "amorphous InGaZnO₄ of low density (5.53 g/cm³)", "defect": "an oxygen vacancy", "method": "Plane-wave PAW DFT in VASP 6.6.1, with the potentials In_d, Ga_d_GW, Zn, O and H, at 450 eV, in a periodic amorphous cell of about 72 metal atoms, made self-consistent at the one k-point (¼, ¼, ¼). Each run begins with a rough one in PBEsol, which in a charged cell gives a BRMIX warning, as it starts from neutral atoms. Every run is a single point at a structure that r²SCAN relaxed in our DFT code, in a cell that a learned potential had quenched. A defect's structure is a minimum from a search about one site. It needn't be the lowest there, nor its charge the stable one. The cell has one defect for about 100 O, and a uniform background cancels any charge. Its O are matched to the perfect film's by the least movement, which also names any vacant site, and a distance from the defect is from the nearest of that site and its H. r²SCAN and LAK are meta-GGAs, and HSE06 is a screened hybrid. A quadrupole coupling, as NMR sees it, is C_Q = eQV_zz/h, where V_zz is the largest principal value in size of the electric field gradient at the nucleus, with the atoms at rest and no spin. η is that tensor's asymmetry, from 0 to 1, and near 1 the sign of C_Q means little. Q is 2.85783 for ²H, −25.58 for ¹⁷O, 772 for ¹¹⁵In, 107 for ⁷¹Ga and 122 for ⁶⁷Zn, in mb (Pyykkö, Mol. Phys. 116, 1328, 2018), the last good to 8%. The cores are frozen, so their polarisation is left out. The atoms described are any H, any hydroxyl's O, the nearest metal to any H on metal and, where electrons are trapped, the nearby metal or pair of metals whose spheres gain most s electrons in r²SCAN. Beside an H, those must also match the metals that hold the electrons in our DFT code. If that leaves no O or no metal, the most changed one is added, which is that within 4 Å whose 1s level the defect moves most, up or down. In, Ga and Zn count as bonded to O within 2.65, 2.35 and 2.5 Å, and to H within 2.45, 2.2 and 2.25, and H to O within 1.3.", "film's_making": "The film is modelled by 8 cubic, periodic and stoichiometric cells of 168 atoms, with no surface and no hydrogen of their own. A learned potential cooled each from a melt, at 10 K/ps from 1,900 to 700 K, in a swollen box that it then released, which left it less dense, with wider voids. r²SCAN relaxed the cells to zero pressure, though a cube keeps a shear stress of about 1 GPa, and aged them: it put a vacancy (neutral, and +2) or a proton at each O, or a hydride beside each metal atom, relaxed, undid that and relaxed again, and kept any form that was over 0.04 eV lower with no O–O or metal–metal bond. A wider search can still find lower ones. A sputtered or ALD film isn't made so, and its structure may differ.", "known_errors": "Against PySCF's r²SCAN with all electrons in 11 small molecules, the gradients at In, Ga and Zn were on average 10 to 12% too small with the usual potentials, and 2 to 4% with semicore ones, which free the next s and p shells. With either they were about 4% too small at O, and 3% too large at H. In four cells of amorphous InGaZnO₄, semicore potentials raised In's by 10%, Ga's by 9% and Zn's by 4%. No value here is corrected for that. In five defects' cells with the usual potentials, a cutoff of 600 eV or four k-points moved an element's in r²SCAN by under 1% on average. No larger cell was tried, and no second code has repeated a film.", "lab_check": "Against seven measured couplings of Zn, Ga and O in crystalline oxides and hydroxides, r²SCAN's median miss was 20%, which misses our bar of 15%, LAK's 20% and HSE06's 18%. r²SCAN's were 20 to 26% too small at three Ga, 43% at the one Zn, and up to 17% too large at three O. With semicore potentials, which we tried afterwards, its median miss was 18%. We found none at In or H, or in a film.", "series": "Quadrupole couplings: oxygen vacancies in amorphous InGaZnO₄ of low density (5.53 g/cm³)", "cell": {"name": "cell 4, site 86", "atoms_with_no_defect": "In24 Ga24 Zn24 O96", "side_Å": 13.16, "film's_density_g/cm³": 5.53}, "charge": "0", "metals_about_the_vacant_site_in_the_perfect_film": "InGaZn", "atoms_within_4_Å_of_the_defect_or_described_below,_by_their_numbers_in_this_cell,_xyz_in_Å": "the vacant site: 0.00 0.00 0.00; Ga 47: -0.79 -0.66 -1.03; Zn 50: -1.09 0.79 1.11; In 16: 1.12 -1.26 1.18; O 106: 0.84 -1.27 -1.94; O 122: 2.58 -0.11 0.23; O 153: 0.12 -0.12 2.64; Ga 31: 2.33 -0.15 -1.62; O 126: -1.57 0.30 -2.44; O 89: -2.37 1.84 -0.11; O 108: -2.06 -2.06 -0.73; O 165: -2.52 -0.43 1.93; O 166: 1.02 -3.11 0.12; Ga 37: -1.74 2.06 -1.88; O 94: -0.10 2.87 -1.76; O 149: -0.85 2.54 2.14; Ga 32: -3.21 -1.67 0.69; Ga 25: 1.23 -3.12 -1.71; In 6: -1.28 -1.48 3.37; O 78: 2.75 1.43 -2.46", "nuclei": [{"nucleus": "¹⁷O of atom 108", "is": "the most changed O within 4 Å", "neighbours_(and_how_many_O_each_metal_has)": "Ga at 1.87 Å (4 O), Ga at 1.91 Å (3 O), In at 2.12 Å (5 O)", "from_the_defect_Å": 3.0, "in_the_perfect_film": "Ga at 1.86 Å (4 O), Ga at 1.88 Å (4 O), In at 2.13 Å (5 O)", "moved_from_there_Å": 0.05, "in_the_perfect_film_in_r²SCAN": {"C_Q_MHz": 6.36, "η": 0.25}, "C_Q_MHz": {"r²SCAN": 6.2, "LAK": 5.71, "HSE06": 6.45}, "η": {"r²SCAN": 0.11, "LAK": 0.13, "HSE06": 0.11}}, {"nucleus": "⁷¹Ga of atom 47", "is": "a metal with a share of the trapped electrons", "neighbours": "O at 1.87, 1.91 and 1.96 Å; nearest metal Zn at 2.61 Å", "from_the_defect_Å": 1.46, "in_the_perfect_film": "O at 1.81, 1.83, 1.86 and 1.90 Å; nearest metal Ga at 3.06 Å", "moved_from_there_Å": 0.4, "s_electrons_gained_in_r²SCAN": 0.1, "in_the_perfect_film_in_r²SCAN": {"C_Q_MHz": 15.2, "η": 0.87}, "C_Q_MHz": {"r²SCAN": -17.4, "LAK": -18.7, "HSE06": -18.7}, "η": {"r²SCAN": 0.53, "LAK": 0.48, "HSE06": 0.52}}], "other_atoms_within_4_Å": {"columns": "the atom (and its neighbours), its distance from the defect in Å, C_Q in MHz in the perfect film in r²SCAN, the same here in r²SCAN, LAK and HSE06, and η here in r²SCAN", "rows": ["Zn 50 (4 O, was 5 O) 1.74 -13.3 13.3 13.4 13.4 0.28", "In 16 (4 O, was 5 O) 2.06 218 167 163 174 0.11", "O 106 (Ga3) 2.47 5.44 5.43 5.14 5.59 0.29", "O 122 (In2Ga) 2.60 5.36 5.61 5.11 5.93 0.32", "O 153 (In3Zn) 2.64 4.04 3.58 3.32 3.82 0.64", "Ga 31 (4 O) 2.84 13.3 15.2 15.1 15.6 0.61", "O 126 (Ga2Zn) 2.91 5.70 5.81 5.47 5.96 0.13", "O 89 (GaZn3) 3.00 -2.60 -2.16 -2.08 -2.31 0.36", "O 165 (In2GaZn) 3.20 -2.35 -1.97 -1.96 -2.01 0.55", "O 166 (In2Ga) 3.28 4.61 4.61 4.20 4.83 0.38", "Ga 37 (4 O) 3.29 10.1 13.8 13.7 14.1 0.34", "O 94 (Ga2Zn) 3.37 -5.03 -4.68 -4.37 -4.91 0.83", "O 149 (In2Zn3) 3.42 -1.54 -1.54 -1.49 -1.59 0.57", "Ga 32 (4 O) 3.69 -13.0 -13.6 -13.6 -14.0 0.75", "Ga 25 (4 O) 3.76 14.6 13.7 13.7 14.1 0.04", "In 6 (5 O) 3.89 208 216 214 227 0.85", "O 78 (GaZn3) 3.95 -4.16 -3.97 -3.88 -4.05 0.59"]}, "run_times": ["r²SCAN ground state, with core levels and field gradients, in VASP, 2 runs (167 to 168 atoms): 605 to 614 s each on 16 vCPUs (AMD EPYC, Intel Xeon).", "LAK ground state, with core levels and field gradients, in VASP (167 atoms): 1,189 s on 16 vCPUs (AMD EPYC).", "HSE06 ground state, with core levels and field gradients, in VASP (167 atoms): 2,973 s on 16 vCPUs (AMD EPYC)."]}